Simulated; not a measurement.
{"formula": "C13H17NO3SSe2", "space_group": "P-1", "property": "refractive index and optical absorption", "method": {"name": "r²SCAN+rVV10 by independent particles, moved to HSE06's gap, without excitons, local fields, phonons or spin–orbit coupling", "program": "dft", "known_error": "In our tests on three crystals of molecules or rare-gas atoms the refractive index was 6 to 9% too high, partly because their relaxed cells are denser than the measured ones."}, "notes": ["Local fields, which are strong in a molecule or a molecular ion, would lower the index most along its bonds, and can halve the birefringence, though they hardly changed a carbonate's.", "The onsets rest on HSE06's gap, which is too narrow in such crystals, and leave out excitons, which lower a real edge and so take back much of that error, or reverse it. In our two tests, that gap lay 0.3 and 0.4 eV above the measured edge of absorption.", "Coordinates of k are in the reciprocal axes of the conventional cell."], "caution": "Some of these results are doubtful; see the notes after them.", "values": {"refractive_index_at_long_wavelengths": 1.8, "electronic_permittivity": 3.26, "refractive_index_at_589_nm": 1.85, "refractive_index_at_589_nm_by_polarisation": {"at 23° from c": 1.75, "at 13° from b": 1.85, "perpendicular to the bc plane": 1.94}, "birefringence_at_long_wavelengths": 0.152, "birefringence_at_589_nm": 0.186, "abbe_number": null, "onset_of_direct_absorption_at_1_per_μm_eV": 2.69, "onset_above_band_gap_eV": 0.03, "onset_of_direct_absorption_at_10_per_μm_eV": 5.08, "direct_absorption_at_589_nm_per_μm": 0, "efficiency_of_an_ideal_solar_cell_0.5_μm_thick_by_direct_absorption_percent": 5.4}, "structure": {"cell": {"a": 6.242, "b": 10.452, "c": 11.464, "alpha": 99.47, "beta": 97.97, "gamma": 97.19}, "sites": [["C", "2i", 0.0072, 0.407, 0.3557], ["C", "2i", 0.0281, 0.2298, 0.9671], ["C", "2i", 0.0364, 0.2355, 0.4734], ["C", "2i", 0.0797, 0.7849, 0.1635], ["C", "2i", 0.134, 0.8099, 0.9527], ["C", "2i", 0.1313, 0.3434, 0.4307], ["C", "2i", 0.1892, 0.8046, 0.558], ["C", "2i", 0.2166, 0.6374, 0.6773], ["C", "2i", 0.1761, 0.1635, 0.5484], ["C", "2i", 0.2681, 0.7062, 0.1724], ["C", "2i", 0.3163, 0.7422, 0.6337], ["C", "2i", 0.3416, 0.7464, 0.9685], ["C", "2i", 0.4372, 0.7572, 0.1011], ["H", "2i", 0.0413, 0.2439, 0.7819], ["H", "2i", 0.0538, 0.7859, 0.8592], ["H", "2i", 0.0831, 0.4898, 0.3225], ["H", "2i", 0.0778, 0.0952, 0.5894], ["H", "2i", 0.1582, 0.1681, 0.9725], ["H", "2i", 0.1814, 0.9163, 0.9738], ["H", "2i", 0.1785, 0.5471, 0.9294], ["H", "2i", 0.2053, 0.6028, 0.1344], ["H", "2i", 0.266, 0.8865, 0.5237], ["H", "2i", 0.2209, 0.3745, 0.0787], ["H", "2i", 0.273, 0.1063, 0.4929], ["H", "2i", 0.3056, 0.3775, 0.4564], ["H", "2i", 0.2898, 0.2313, 0.6189], ["H", "2i", 0.3417, 0.7114, 0.2654], ["H", "2i", 0.4912, 0.7739, 0.659], ["H", "2i", 0.4641, 0.7962, 0.9249], ["H", "2i", 0.4205, 0.2934, 0.8904], ["O", "2i", 0.1216, 0.3654, 0.003], ["O", "2i", 0.3002, 0.4225, 0.7486], ["O", "2i", 0.4035, 0.3848, 0.2153], ["N", "2i", 0.3076, 0.6065, 0.9118], ["Se", "2i", 0.1983, 0.9706, 0.233], ["Se", "2i", 0.4536, 0.0574, 0.8233], ["S", "2i", 0.3687, 0.5621, 0.78]], "relaxed_in": "r²SCAN+rVV10", "starting_structure": "a measured one from the Crystallography Open Database"}, "ground_state": {"method": "r²SCAN+rVV10", "program": "dft", "energy_above_hull_meV_per_atom": 180, "magnetic_order": "none"}, "notes_on_the_results": {"notes": ["Every transition is moved up by 0.83 eV, which makes the least direct gap 2.67 eV, as in HSE06. That is also its band gap, to within 0.02 eV.", "The transition across r²SCAN+rVV10's least direct gap, at the zone-boundary point k = (0.5, 0, −0.5), is forbidden or nearly so: its Kane energy 2|p|²/m is under 0.01 eV. The first transition at that point whose mean Kane energy is 1 eV or more lies 2.52 eV higher.", "Some polarisation reaches 1 per μm at 2.67 eV, but from 3.06 to 3.41 eV none does, and only at 3.96 eV do they all. The first polarisation lies nearly perpendicular to the bc plane and the last at 19° from c, 84° apart. In between, the strongest absorption falls back to 0.23 per μm, at 3.20 eV.", "Up to 10 eV, the mean ε₂, smoothed by 0.1 eV, has 5 peaks, of which the lowest in energy and the most prominent are 0.21 at 3.7 eV, 2.3 at 5.3 eV, 3.9 at 5.8 eV and 2.8 at 8.6 eV.", "The mean index rises by 0.0498 from 656 to 486 nm, for an Abbe number of 17.1, which doesn't count, since the crystal absorbs at or near those wavelengths.", "Sunlight (AM1.5G) offers 4.4 mA/cm² above the band gap of 2.66 eV, of which a film 500 nm thick on a mirror, with no reflection at its front, absorbs 2.5. With only the radiative loss of a perfect absorber with that gap, a film's efficiency would be 5.4%.", "A weaker band lies below the main absorption, and the onset at 1 per μm may be either's.", "The remaining notes are on the crystal's structure and ground state.", "Its volume ends 6% smaller than in the measured structure from which it began. The calculation leaves out thermal and zero-point expansion.", "In our tests on crystals of molecules, so narrow a gap in r²SCAN+rVV10 was typically 25 to 40% narrower than HSE06's, which may itself be too narrow."]}, "run_times": {"this_property": ["HSE06 single point with band energies (74 atoms, 12 k-points, bands at 6 k-points): 50 s on 32 vCPUs (Intel Xeon).", "r²SCAN+rVV10 single point with independent-particle optics (74 atoms, 30 k-points, 306 bands, k·p interpolation between the k-points): 92 s on 16 vCPUs (Intel Xeon).", "r²SCAN+rVV10 single point with independent-particle optics (74 atoms, 30 k-points, 1 k-point for the optics, 95 empty bands): 91 s on 16 vCPUs (Intel Xeon).", "Together these used 75 vCPU-minutes."]}}